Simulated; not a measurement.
{"series": "A molecule breaks one of a surface atom's bonds (the etchant: HF; the proton's relay: HF; the surface: α-quartz SiO₂(0001) with 9.7 F per nm²; the site: 1; the atom's end groups at first: F₂; the kind of bond: one to the solid; the earlier steps' gas: HF)", "what_changes": "the number of earlier steps on that atom", "about": "These values are gathered from the members' own records, and the series may have further members that aren't given here. A pair of members is compared in the methods that have both. The methods disagree on it if two put it in opposite orders, each by more than any stated margin, and it's otherwise too close to tell if one is within that margin. Signs are counted likewise. A percentage is null where the mean size is within the margin. Agreement between methods doesn't show that they're right.", "quantities": [{"quantity": "the barrier from the lowest earlier minimum on the surface to the saddle, in eV", "methods_and_checks": ["Plane-wave PAW DFT on slabs in VASP 6.6.1, with no zero-point terms. A learned potential proposed the structures, r²SCAN+rVV10 converged them, and any other method is a single point on those. Where 17 saddles from the same search were set against experiments, mostly for small molecules on silicon and metals, r²SCAN+rVV10's energy from the gas was off by 0.38 eV on average (70% of their mean size), and too low in 16. Against seven measured activation energies of eliminations from silanes, halodisilanes and germanes in the gas, r²SCAN+rVV10 with zero-point terms was off by 0.18 eV on average (8%), and missed our mark on the changes between like reactions (0.28 eV off, or about 100% of their mean size). On those molecules ωB97M-V (7%) and CCSD(T) (5%) met our marks. The highest step of one atom's removal didn't predict the measured activation energies of eight whole etches of Si and SiO₂, and missed our mark. Three of those, all by halogens or their atoms, had a stage for which no path to a stable product was found, and the other five were off by 0.8 eV on average (about 80%). These checks, and any counts of repeated searches, are from calculations in our DFT code, another code. The quickest 26 of 28 steps that were searched afresh in both codes had the same sort of outcome, though in one a search found only a part of the path. Their r²SCAN+rVV10 barriers and other energies differed by a mean 0.018 eV (under 2%), and by at most 0.05 eV but for two reaction energies (0.13 and 0.28 eV), whose searches probably found different products. The other 2 weren't compared. RPBE has no dispersion term, so can put a state that dispersion binds, as it does a large adsorbed molecule, far too high. The methods' agreement is therefore also counted without it. A value “on a cluster” is a hybrid's on the slab, corrected to the named method on a cluster that is cut from it, and so isn't independent of that hybrid's."], "members": [{"member": "0, (*O)₂SiF₂, bond to *O (a back bond)", "note": "Its own record lists a doubt.", "r²SCAN+rVV10": 0.87, "CCSD(T) on a cluster": 1.26, "HSE06-D3(BJ)": 1.08, "rev-vdW-DF2": 0.89, "RPBE": 1.36, "ωB97M-V on a cluster": 1.14}, {"member": "1, (*O)SiF₃, bond to *O (a back bond)", "note": "Its own record lists a doubt. Its path starts after some of the surface's atoms have changed their bonds, whose barrier wasn't calculated. ", "r²SCAN+rVV10": 1.29, "CCSD(T) on a cluster": 1.58, "HSE06-D3(BJ)": 1.49, "rev-vdW-DF2": 1.39, "RPBE": 2.05, "ωB97M-V on a cluster": 1.38}], "agreement": {"margin": 0.03, "all methods but CCSD(T) on a cluster and RPBE and ωB97M-V on a cluster": {"on_each_member's_sign": {"agree": 2, "disagree": 0}, "on_each_pair's_order": {"agree": 1, "disagree": 0}}, "all methods": {"on_each_member's_sign": {"agree": 2, "disagree": 0}, "on_each_pair's_order": {"agree": 1, "disagree": 0}}, "HSE06-D3(BJ) against r²SCAN+rVV10": {"on_each_member's_sign": {"agree": 2, "disagree": 0}, "on_each_pair's_order": {"agree": 1, "disagree": 0}, "mean_difference": 0.205, "mean_absolute_difference_as_percent_of_the_mean_size": 19.0, "mean_absolute_difference_in_changes_between_members_as_percent_of_their_mean_size": 2.4}, "rev-vdW-DF2 against r²SCAN+rVV10": {"on_each_member's_sign": {"agree": 2, "disagree": 0}, "on_each_pair's_order": {"agree": 1, "disagree": 0}, "mean_difference": 0.06, "mean_absolute_difference_as_percent_of_the_mean_size": 5.6, "mean_absolute_difference_in_changes_between_members_as_percent_of_their_mean_size": 19.0}, "CCSD(T) on a cluster against r²SCAN+rVV10": {"on_each_member's_sign": {"agree": 2, "disagree": 0}, "on_each_pair's_order": {"agree": 1, "disagree": 0}, "mean_difference": 0.34, "mean_absolute_difference_as_percent_of_the_mean_size": 31.5, "mean_absolute_difference_in_changes_between_members_as_percent_of_their_mean_size": 23.8}, "RPBE against r²SCAN+rVV10": {"on_each_member's_sign": {"agree": 2, "disagree": 0}, "on_each_pair's_order": {"agree": 1, "disagree": 0}, "mean_difference": 0.625, "mean_absolute_difference_as_percent_of_the_mean_size": 57.9, "mean_absolute_difference_in_changes_between_members_as_percent_of_their_mean_size": 64.3}, "ωB97M-V on a cluster against r²SCAN+rVV10": {"on_each_member's_sign": {"agree": 2, "disagree": 0}, "on_each_pair's_order": {"agree": 1, "disagree": 0}, "mean_difference": 0.18, "mean_absolute_difference_as_percent_of_the_mean_size": 16.7, "mean_absolute_difference_in_changes_between_members_as_percent_of_their_mean_size": 42.9}}}, {"quantity": "the largest rise on the whole way from the reactants to the products, any desorption included, in eV", "methods_and_checks": ["Plane-wave PAW DFT on slabs in VASP 6.6.1, with no zero-point terms. A learned potential proposed the structures, r²SCAN+rVV10 converged them, and any other method is a single point on those. Where 17 saddles from the same search were set against experiments, mostly for small molecules on silicon and metals, r²SCAN+rVV10's energy from the gas was off by 0.38 eV on average (70% of their mean size), and too low in 16. Against seven measured activation energies of eliminations from silanes, halodisilanes and germanes in the gas, r²SCAN+rVV10 with zero-point terms was off by 0.18 eV on average (8%), and missed our mark on the changes between like reactions (0.28 eV off, or about 100% of their mean size). On those molecules ωB97M-V (7%) and CCSD(T) (5%) met our marks. The highest step of one atom's removal didn't predict the measured activation energies of eight whole etches of Si and SiO₂, and missed our mark. Three of those, all by halogens or their atoms, had a stage for which no path to a stable product was found, and the other five were off by 0.8 eV on average (about 80%). These checks, and any counts of repeated searches, are from calculations in our DFT code, another code. The quickest 26 of 28 steps that were searched afresh in both codes had the same sort of outcome, though in one a search found only a part of the path. Their r²SCAN+rVV10 barriers and other energies differed by a mean 0.018 eV (under 2%), and by at most 0.05 eV but for two reaction energies (0.13 and 0.28 eV), whose searches probably found different products. The other 2 weren't compared. RPBE has no dispersion term, so can put a state that dispersion binds, as it does a large adsorbed molecule, far too high. The methods' agreement is therefore also counted without it. A value “on a cluster” is a hybrid's on the slab, corrected to the named method on a cluster that is cut from it, and so isn't independent of that hybrid's."], "members": [{"member": "0, (*O)₂SiF₂, bond to *O (a back bond)", "note": "Its own record lists a doubt.", "r²SCAN+rVV10": 0.87, "CCSD(T) on a cluster": 1.26, "HSE06-D3(BJ)": 1.08, "rev-vdW-DF2": 0.89, "RPBE": 1.36, "ωB97M-V on a cluster": 1.14}, {"member": "1, (*O)SiF₃, bond to *O (a back bond)", "note": "Its own record lists a doubt. Its path starts after some of the surface's atoms have changed their bonds, whose barrier wasn't calculated. ", "r²SCAN+rVV10": 1.29, "CCSD(T) on a cluster": 1.58, "HSE06-D3(BJ)": 1.49, "rev-vdW-DF2": 1.39, "RPBE": 2.05, "ωB97M-V on a cluster": 1.38}], "agreement": {"margin": 0.03, "all methods but CCSD(T) on a cluster and RPBE and ωB97M-V on a cluster": {"on_each_member's_sign": {"agree": 2, "disagree": 0}, "on_each_pair's_order": {"agree": 1, "disagree": 0}}, "all methods": {"on_each_member's_sign": {"agree": 2, "disagree": 0}, "on_each_pair's_order": {"agree": 1, "disagree": 0}}, "HSE06-D3(BJ) against r²SCAN+rVV10": {"on_each_member's_sign": {"agree": 2, "disagree": 0}, "on_each_pair's_order": {"agree": 1, "disagree": 0}, "mean_difference": 0.205, "mean_absolute_difference_as_percent_of_the_mean_size": 19.0, "mean_absolute_difference_in_changes_between_members_as_percent_of_their_mean_size": 2.4}, "rev-vdW-DF2 against r²SCAN+rVV10": {"on_each_member's_sign": {"agree": 2, "disagree": 0}, "on_each_pair's_order": {"agree": 1, "disagree": 0}, "mean_difference": 0.06, "mean_absolute_difference_as_percent_of_the_mean_size": 5.6, "mean_absolute_difference_in_changes_between_members_as_percent_of_their_mean_size": 19.0}, "CCSD(T) on a cluster against r²SCAN+rVV10": {"on_each_member's_sign": {"agree": 2, "disagree": 0}, "on_each_pair's_order": {"agree": 1, "disagree": 0}, "mean_difference": 0.34, "mean_absolute_difference_as_percent_of_the_mean_size": 31.5, "mean_absolute_difference_in_changes_between_members_as_percent_of_their_mean_size": 23.8}, "RPBE against r²SCAN+rVV10": {"on_each_member's_sign": {"agree": 2, "disagree": 0}, "on_each_pair's_order": {"agree": 1, "disagree": 0}, "mean_difference": 0.625, "mean_absolute_difference_as_percent_of_the_mean_size": 57.9, "mean_absolute_difference_in_changes_between_members_as_percent_of_their_mean_size": 64.3}, "ωB97M-V on a cluster against r²SCAN+rVV10": {"on_each_member's_sign": {"agree": 2, "disagree": 0}, "on_each_pair's_order": {"agree": 1, "disagree": 0}, "mean_difference": 0.18, "mean_absolute_difference_as_percent_of_the_mean_size": 16.7, "mean_absolute_difference_in_changes_between_members_as_percent_of_their_mean_size": 42.9}}}, {"quantity": "the saddle's energy from the gas, in eV", "methods_and_checks": ["Plane-wave PAW DFT on slabs in VASP 6.6.1, with no zero-point terms. A learned potential proposed the structures, r²SCAN+rVV10 converged them, and any other method is a single point on those. Where 17 saddles from the same search were set against experiments, mostly for small molecules on silicon and metals, r²SCAN+rVV10's energy from the gas was off by 0.38 eV on average (70% of their mean size), and too low in 16. Against seven measured activation energies of eliminations from silanes, halodisilanes and germanes in the gas, r²SCAN+rVV10 with zero-point terms was off by 0.18 eV on average (8%), and missed our mark on the changes between like reactions (0.28 eV off, or about 100% of their mean size). On those molecules ωB97M-V (7%) and CCSD(T) (5%) met our marks. The highest step of one atom's removal didn't predict the measured activation energies of eight whole etches of Si and SiO₂, and missed our mark. Three of those, all by halogens or their atoms, had a stage for which no path to a stable product was found, and the other five were off by 0.8 eV on average (about 80%). These checks, and any counts of repeated searches, are from calculations in our DFT code, another code. The quickest 26 of 28 steps that were searched afresh in both codes had the same sort of outcome, though in one a search found only a part of the path. Their r²SCAN+rVV10 barriers and other energies differed by a mean 0.018 eV (under 2%), and by at most 0.05 eV but for two reaction energies (0.13 and 0.28 eV), whose searches probably found different products. The other 2 weren't compared. RPBE has no dispersion term, so can put a state that dispersion binds, as it does a large adsorbed molecule, far too high. The methods' agreement is therefore also counted without it. A value “on a cluster” is a hybrid's on the slab, corrected to the named method on a cluster that is cut from it, and so isn't independent of that hybrid's."], "members": [{"member": "0, (*O)₂SiF₂, bond to *O (a back bond)", "note": "Its own record lists a doubt.", "r²SCAN+rVV10": 0.24, "CCSD(T) on a cluster": 0.79, "HSE06-D3(BJ)": 0.58, "rev-vdW-DF2": 0.38, "RPBE": 1.25, "ωB97M-V on a cluster": 0.62}, {"member": "1, (*O)SiF₃, bond to *O (a back bond)", "note": "Its own record lists a doubt. Its path starts after some of the surface's atoms have changed their bonds, whose barrier wasn't calculated. ", "r²SCAN+rVV10": 0.6, "CCSD(T) on a cluster": 1.07, "HSE06-D3(BJ)": 0.94, "rev-vdW-DF2": 0.84, "RPBE": 1.9, "ωB97M-V on a cluster": 0.85}], "agreement": {"margin": 0.03, "all methods but CCSD(T) on a cluster and RPBE and ωB97M-V on a cluster": {"on_each_member's_sign": {"agree": 2, "disagree": 0}, "on_each_pair's_order": {"agree": 1, "disagree": 0}}, "all methods": {"on_each_member's_sign": {"agree": 2, "disagree": 0}, "on_each_pair's_order": {"agree": 1, "disagree": 0}}, "HSE06-D3(BJ) against r²SCAN+rVV10": {"on_each_member's_sign": {"agree": 2, "disagree": 0}, "on_each_pair's_order": {"agree": 1, "disagree": 0}, "mean_difference": 0.34, "mean_absolute_difference_as_percent_of_the_mean_size": 81.0, "mean_absolute_difference_in_changes_between_members_as_percent_of_their_mean_size": 0.0}, "rev-vdW-DF2 against r²SCAN+rVV10": {"on_each_member's_sign": {"agree": 2, "disagree": 0}, "on_each_pair's_order": {"agree": 1, "disagree": 0}, "mean_difference": 0.19, "mean_absolute_difference_as_percent_of_the_mean_size": 45.2, "mean_absolute_difference_in_changes_between_members_as_percent_of_their_mean_size": 27.8}, "CCSD(T) on a cluster against r²SCAN+rVV10": {"on_each_member's_sign": {"agree": 2, "disagree": 0}, "on_each_pair's_order": {"agree": 1, "disagree": 0}, "mean_difference": 0.51, "mean_absolute_difference_as_percent_of_the_mean_size": 121.4, "mean_absolute_difference_in_changes_between_members_as_percent_of_their_mean_size": 22.2}, "RPBE against r²SCAN+rVV10": {"on_each_member's_sign": {"agree": 2, "disagree": 0}, "on_each_pair's_order": {"agree": 1, "disagree": 0}, "mean_difference": 1.15, "mean_absolute_difference_as_percent_of_the_mean_size": 275.0, "mean_absolute_difference_in_changes_between_members_as_percent_of_their_mean_size": 80.6}, "ωB97M-V on a cluster against r²SCAN+rVV10": {"on_each_member's_sign": {"agree": 2, "disagree": 0}, "on_each_pair's_order": {"agree": 1, "disagree": 0}, "mean_difference": 0.315, "mean_absolute_difference_as_percent_of_the_mean_size": 75.0, "mean_absolute_difference_in_changes_between_members_as_percent_of_their_mean_size": 36.1}}}, {"quantity": "the adsorption energy, in eV", "methods_and_checks": ["Plane-wave PAW DFT on slabs in VASP 6.6.1, with no zero-point terms. A learned potential proposed the structures, r²SCAN+rVV10 converged them, and any other method is a single point on those. Where 17 saddles from the same search were set against experiments, mostly for small molecules on silicon and metals, r²SCAN+rVV10's energy from the gas was off by 0.38 eV on average (70% of their mean size), and too low in 16. Against seven measured activation energies of eliminations from silanes, halodisilanes and germanes in the gas, r²SCAN+rVV10 with zero-point terms was off by 0.18 eV on average (8%), and missed our mark on the changes between like reactions (0.28 eV off, or about 100% of their mean size). On those molecules ωB97M-V (7%) and CCSD(T) (5%) met our marks. The highest step of one atom's removal didn't predict the measured activation energies of eight whole etches of Si and SiO₂, and missed our mark. Three of those, all by halogens or their atoms, had a stage for which no path to a stable product was found, and the other five were off by 0.8 eV on average (about 80%). These checks, and any counts of repeated searches, are from calculations in our DFT code, another code. The quickest 26 of 28 steps that were searched afresh in both codes had the same sort of outcome, though in one a search found only a part of the path. Their r²SCAN+rVV10 barriers and other energies differed by a mean 0.018 eV (under 2%), and by at most 0.05 eV but for two reaction energies (0.13 and 0.28 eV), whose searches probably found different products. The other 2 weren't compared. RPBE has no dispersion term, so can put a state that dispersion binds, as it does a large adsorbed molecule, far too high. The methods' agreement is therefore also counted without it. A value “on a cluster” is a hybrid's on the slab, corrected to the named method on a cluster that is cut from it, and so isn't independent of that hybrid's."], "members": [{"member": "0, (*O)₂SiF₂, bond to *O (a back bond)", "note": "Its own record lists a doubt.", "r²SCAN+rVV10": -0.64, "CCSD(T) on a cluster": -0.47, "HSE06-D3(BJ)": -0.5, "rev-vdW-DF2": -0.5, "RPBE": -0.12, "ωB97M-V on a cluster": -0.52}, {"member": "1, (*O)SiF₃, bond to *O (a back bond)", "note": "Its own record lists a doubt. Its path starts after some of the surface's atoms have changed their bonds, whose barrier wasn't calculated.", "r²SCAN+rVV10": -0.69, "CCSD(T) on a cluster": -0.51, "HSE06-D3(BJ)": -0.55, "rev-vdW-DF2": -0.55, "RPBE": -0.15, "ωB97M-V on a cluster": -0.53}], "agreement": {"margin": 0.03, "all methods but CCSD(T) on a cluster and RPBE and ωB97M-V on a cluster": {"on_each_member's_sign": {"agree": 2, "disagree": 0}, "on_each_pair's_order": {"agree": 1, "disagree": 0}}, "all methods": {"on_each_member's_sign": {"agree": 2, "disagree": 0}, "on_each_pair's_order": {"agree": 0, "disagree": 0, "too_close_to_tell": 1}}, "HSE06-D3(BJ) against r²SCAN+rVV10": {"on_each_member's_sign": {"agree": 2, "disagree": 0}, "on_each_pair's_order": {"agree": 1, "disagree": 0}, "mean_difference": 0.14, "mean_absolute_difference_as_percent_of_the_mean_size": 21.1, "mean_absolute_difference_in_changes_between_members_as_percent_of_their_mean_size": 0.0}, "rev-vdW-DF2 against r²SCAN+rVV10": {"on_each_member's_sign": {"agree": 2, "disagree": 0}, "on_each_pair's_order": {"agree": 1, "disagree": 0}, "mean_difference": 0.14, "mean_absolute_difference_as_percent_of_the_mean_size": 21.1, "mean_absolute_difference_in_changes_between_members_as_percent_of_their_mean_size": 0.0}, "CCSD(T) on a cluster against r²SCAN+rVV10": {"on_each_member's_sign": {"agree": 2, "disagree": 0}, "on_each_pair's_order": {"agree": 1, "disagree": 0}, "mean_difference": 0.175, "mean_absolute_difference_as_percent_of_the_mean_size": 26.3, "mean_absolute_difference_in_changes_between_members_as_percent_of_their_mean_size": 20.0}, "RPBE against r²SCAN+rVV10": {"on_each_member's_sign": {"agree": 2, "disagree": 0}, "on_each_pair's_order": {"agree": 0, "disagree": 0, "too_close_to_tell": 1}, "mean_difference": 0.53, "mean_absolute_difference_as_percent_of_the_mean_size": 79.7, "mean_absolute_difference_in_changes_between_members_as_percent_of_their_mean_size": 40.0}, "ωB97M-V on a cluster against r²SCAN+rVV10": {"on_each_member's_sign": {"agree": 2, "disagree": 0}, "on_each_pair's_order": {"agree": 0, "disagree": 0, "too_close_to_tell": 1}, "mean_difference": 0.14, "mean_absolute_difference_as_percent_of_the_mean_size": 21.1, "mean_absolute_difference_in_changes_between_members_as_percent_of_their_mean_size": 80.0}}}, {"quantity": "the reaction energy, in eV", "methods_and_checks": ["Plane-wave PAW DFT on slabs in VASP 6.6.1, with no zero-point terms. A learned potential proposed the structures, r²SCAN+rVV10 converged them, and any other method is a single point on those. Where 17 saddles from the same search were set against experiments, mostly for small molecules on silicon and metals, r²SCAN+rVV10's energy from the gas was off by 0.38 eV on average (70% of their mean size), and too low in 16. Against seven measured activation energies of eliminations from silanes, halodisilanes and germanes in the gas, r²SCAN+rVV10 with zero-point terms was off by 0.18 eV on average (8%), and missed our mark on the changes between like reactions (0.28 eV off, or about 100% of their mean size). On those molecules ωB97M-V (7%) and CCSD(T) (5%) met our marks. The highest step of one atom's removal didn't predict the measured activation energies of eight whole etches of Si and SiO₂, and missed our mark. Three of those, all by halogens or their atoms, had a stage for which no path to a stable product was found, and the other five were off by 0.8 eV on average (about 80%). These checks, and any counts of repeated searches, are from calculations in our DFT code, another code. The quickest 26 of 28 steps that were searched afresh in both codes had the same sort of outcome, though in one a search found only a part of the path. Their r²SCAN+rVV10 barriers and other energies differed by a mean 0.018 eV (under 2%), and by at most 0.05 eV but for two reaction energies (0.13 and 0.28 eV), whose searches probably found different products. The other 2 weren't compared. RPBE has no dispersion term, so can put a state that dispersion binds, as it does a large adsorbed molecule, far too high. The methods' agreement is therefore also counted without it. A value “on a cluster” is a hybrid's on the slab, corrected to the named method on a cluster that is cut from it, and so isn't independent of that hybrid's."], "members": [{"member": "0, (*O)₂SiF₂, bond to *O (a back bond)", "note": "Its own record lists a doubt. It's to the lowest product found, which is at another bond or site than the path. The path's own is -0.11 eV in r²SCAN+rVV10.", "r²SCAN+rVV10": -0.44, "HSE06-D3(BJ)": -0.28, "rev-vdW-DF2": -0.32, "RPBE": -0.08}, {"member": "1, (*O)SiF₃, bond to *O (a back bond)", "note": "Its own record lists a doubt. Its path starts after some of the surface's atoms have changed their bonds, whose barrier wasn't calculated.", "r²SCAN+rVV10": -0.09, "CCSD(T) on a cluster": -0.09, "HSE06-D3(BJ)": -0.09, "rev-vdW-DF2": -0.19, "RPBE": -0.73, "ωB97M-V on a cluster": -0.08}], "agreement": {"margin": 0.03, "all methods but RPBE and CCSD(T) on a cluster and ωB97M-V on a cluster": {"on_each_member's_sign": {"agree": 2, "disagree": 0}, "on_each_pair's_order": {"agree": 1, "disagree": 0}}, "all methods": {"on_each_member's_sign": {"agree": 2, "disagree": 0}, "on_each_pair's_order": {"agree": 0, "disagree": 1}}, "HSE06-D3(BJ) against r²SCAN+rVV10": {"on_each_member's_sign": {"agree": 2, "disagree": 0}, "on_each_pair's_order": {"agree": 1, "disagree": 0}, "mean_difference": 0.08, "mean_absolute_difference_as_percent_of_the_mean_size": 30.2, "mean_absolute_difference_in_changes_between_members_as_percent_of_their_mean_size": 45.7}, "rev-vdW-DF2 against r²SCAN+rVV10": {"on_each_member's_sign": {"agree": 2, "disagree": 0}, "on_each_pair's_order": {"agree": 1, "disagree": 0}, "mean_difference": 0.01, "mean_absolute_difference_as_percent_of_the_mean_size": 41.5, "mean_absolute_difference_in_changes_between_members_as_percent_of_their_mean_size": 62.9}, "RPBE against r²SCAN+rVV10": {"on_each_member's_sign": {"agree": 2, "disagree": 0}, "on_each_pair's_order": {"agree": 0, "disagree": 1}, "mean_difference": -0.14, "mean_absolute_difference_as_percent_of_the_mean_size": 188.7, "mean_absolute_difference_in_changes_between_members_as_percent_of_their_mean_size": 285.7}}}]}